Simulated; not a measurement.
{"formula": "AcMoN3", "space_group": "C2/c", "property": "relaxed structure and formation energy", "method": {"name": "r²SCAN", "program": "dft", "known_error": "On compounds other than oxides and halides in our tests, it missed measured formation enthalpies by 0.06 eV per atom and volumes by 1.6% on average."}, "notes": ["The values with spin–orbit coupling rest on a further run, with no atom moved. All the others leave it out.", "The hull is built from a list of measured and predicted phases of these elements, in the same method. Most of those were relaxed by a learned potential and then loosely by DFT, which in a few left the potential's cell as it was.", "In our tests the cohesive energies of 22 transition metals missed by 0.4 eV per atom on average, and a compound carries its elements' errors in proportion.", "A label such as Ac1 counts that element's sites, in the structure's order.", "The formation energy is relative to fcc Ac, bcc Mo and N₂ molecules.", "Our list of phases has no other structure of this formula, so none was compared.", "Actinium has no stable isotope, so this crystal is radioactive.", "The gap in r²SCAN is typically 20 to 30% too narrow, by our tests."], "values": {"formation_energy_eV_per_atom": -1.072, "energy_above_hull_meV_per_atom": 17, "cohesive_energy_eV_per_atom": 5.78, "band_gap_eV": 2.38, "gap_is_direct": false, "least_direct_gap_eV": 2.42, "density_g_per_cm3": 6.96, "volume_Å3_per_atom": 17.41, "magnetic_order": "none", "formation_energy_with_spin_orbit_eV_per_atom": -1.069, "band_gap_with_spin_orbit_eV": 2.35, "least_direct_gap_with_spin_orbit_eV": 2.4, "dimensions_of_bonding": 3, "is_polar": false, "nearest_neighbours_Å": {"Mo–N": 1.77, "Ac–N": 2.52}, "neighbours": {"Ac1": "6 N (2 at 2.52, 2 at 2.55 and 2 at 2.68 Å), 4 Mo (2 at 3.70 and 2 at 3.75 Å) and 4 Ac (2 at 3.75 and 2 at 3.97 Å) [AcN₆ octahedron, angles 70 to 102°]", "Ac2": "8 N at 2.62 to 3.02 Å, 4 Mo (2 at 3.53 and 2 at 3.61 Å) and 2 Ac at 3.97 Å", "Mo": "4 N at 1.77 to 1.97 Å, 4 Ac at 3.53 to 3.75 Å and 2 Mo at 3.68 Å [MoN₄ tetrahedron, uneven bonds, angles 102 to 113°]", "N1": "1 Mo at 1.82 Å and 3 Ac (1 at 2.55, 1 at 2.68 and 1 at 2.69 Å)", "N2": "1 Mo at 1.77 Å and 2 Ac at 2.52 and 2.62 Å", "N3": "2 Mo at 1.92 and 1.97 Å (142° apart) and 2 Ac at 2.94 and 3.02 Å"}, "lowest_mixture_of_other_formulas": [{"formula": "Ac4Mo4N11", "space_group": "C2", "share_of_atoms": 0.95, "formation_energy_eV_per_atom": -1.145, "structure_is_from": "our own calculations"}, {"formula": "N2", "space_group": "Pa-3", "share_of_atoms": 0.05, "formation_energy_eV_per_atom": -0.016, "structure_is_from": "the Materials Project"}], "energy_above_that_mixture_meV_per_atom": 17}, "structure": {"cell": {"a": 10.818, "b": 10.572, "c": 6.334, "beta": 106.02}, "sites": [["Ac", "4e", 0, 0.0951, 0.25], ["Ac", "4e", 0, 0.6778, 0.25], ["Mo", "8f", 0.2103, 0.4116, 0.2608], ["N", "8f", 0.1168, 0.1125, 0.6579], ["N", "8f", 0.1331, 0.2693, 0.1519], ["N", "8f", 0.1567, 0.4757, 0.5139]], "relaxed_in": "r²SCAN", "before_relaxation": {"source": "a calculated one from the Alexandria database", "space_group": "C2/c", "cell": {"a": 10.906, "b": 10.575, "c": 6.415, "beta": 106.86}, "sites": [["Ac", "4e", 0, 0.0946, 0.25], ["Ac", "4e", 0, 0.6798, 0.25], ["Mo", "8f", 0.2099, 0.412, 0.2584], ["N", "8f", 0.1156, 0.1125, 0.6566], ["N", "8f", 0.1319, 0.2675, 0.1502], ["N", "8f", 0.1561, 0.4774, 0.5083]]}}, "notes_on_the_results": {"notes": ["DFT reaches this structure both by itself and after a learned potential has taken the relaxation's first steps. No distortion of lower symmetry was looked for, except any that an order of spins or orbitals brings, so the crystal may be unstable against one.", "Through its 6 N, Ac1 shares edges with 5 Ac, and corners with 6 Mo. Through its 8 N, Ac2 shares edges with 5 Ac and 4 Mo, and corners with 4 Mo. Through its 4 N, Mo shares edges with 2 Ac, and corners with 5 Ac and 2 Mo (Mo–N–Mo 142°).", "No moments survive from a start with parallel spins.", "The band gap is indirect, from a point near k = (0.41, 0.41, 0.14) to a point near k = (0.85, 0.01, −0.11). The least direct gap lies at a point near k = (0.96, 0.01, −0.11). Here k is in the reciprocal axes of the conventional cell."]}, "run_times": {"relaxation_and_ground_state": ["The learned potential PET-MAD, first guess at the structure, which DFT may not use (20 atoms): 11 s on 4 vCPUs (Intel Xeon).", "r²SCAN single point, 3 runs (20 atoms): from 20 s (24 k-points) to 2.6 min (30 k-points, spin-polarised) on 4 vCPUs (Intel Xeon), summing to 4.4 min.", "r²SCAN single point (20 atoms, 120 k-points): 22 s on 16 vCPUs (Intel Xeon).", "r²SCAN relaxation, 2 runs (20 atoms): 16 s (18 k-points, 6 steps) and 1.8 min (30 k-points, 10 steps) on 16 vCPUs.", "r²SCAN single point with band energies, 3 runs (20 atoms, 30 k-points): from 18 s (bands at 45 k-points) to 26 s (bands at 77 k-points) on 16 vCPUs (Intel Xeon), summing to 66 s.", "r²SCAN+SOC single point with band energies (20 atoms, 24 k-points, bands at 14 k-points): 2.2 min on 16 vCPUs (Intel Xeon).", "Together these used 1.8 vCPU-hours."]}}